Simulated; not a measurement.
{"film": "ZrAl3", "face": "D0₂₃-ZrAl₃(110)", "precursor": "ZrF4", "co_reactants": ["Al(CH3)2Cl", "H2"], "about": "A calculated cycle of thermal atomic layer deposition (ALD), in growth on one face of the film itself, so it says nothing of nucleation on another material. Its values are calculated, and use a measurement only where they say so. The precursor and the process may never have been tried, and volatility wasn't calculated. * marks an adsorbed species, (g) a gas and (s) a solid. Formulas show which atoms are joined, and no multiple bonds.", "caveat": "In rev-vdW-DF2's tests of this slab with Cl, CO and an adatom, a finer k-mesh than the energies' moved an energy of adsorption by up to 0.03 eV (1.9%), a wider cell (where the site was the same) by 0.01 eV (0.7%), and more held layers by 0.05 eV (3.6%), where the percentages are of those energies' mean size. The film is taken to be this form of the crystal, though it may grow in another, or be amorphous.", "series": ["Thermal ALD on D0₂₃-ZrAl₃(110) with Al(CH3)2Cl and then H2, in which the metal's precursor changes", "Thermal ALD on D0₂₃-ZrAl₃(110) from ZrF4, in which the co-reactant changes", "Thermal ALD from ZrF4 and Al(CH3)2Cl and then H2, in which the film or its face changes"], "conditions": "ZrF4 at 10 Pa for 2 s, then Al(CH3)2Cl at 100 Pa for 10 s, then H2 at 100 Pa for 10 s, each followed by 5 s in vacuum. Single ZrF4 units are in equilibrium with larger molecules, which are taken to land as such units with no barrier. Single Al(CH3)2Cl units are in equilibrium with larger molecules, which are taken to land as such units with no barrier.", "method": {"slab": "The slab was cut from the crystal at rev-vdW-DF2's lattice (a = 4.007, c = 17.296 Å), and is 8.6 Å thick, with its lowest 57% of atoms held and Al outermost. In rev-vdW-DF2 it had the lowest surface energy of 26 endings of 5 low-index faces that aren't polar, each in its smallest cell, at chemical potentials midway between those of the film's equilibria with its two neighbouring solids.", "dft": "Plane-wave PAW DFT in our DFT code. Each adsorbed fragment and each step was calculated alone on a slab about 11 to 14 Å wide. Learned potentials proposed poses and paths, and rev-vdW-DF2 gave the structures and the adsorbates' harmonic vibrations. r²SCAN+rVV10, optB88-vdW and RPBE are single points on those. optB88-vdW is close kin to rev-vdW-DF2, so their agreement shows little. RPBE has no dispersion, and can leave a molecule unbound on those structures, which acts as a false barrier to its landing, so its kinetics means little for bulky precursors.", "network": "The steps were listed by rule: the loss of each ligand, the scissions of small fragments, chosen transfers of H and of ligands, and the ways to volatile products. A step outside that list may be faster. A metal complex or silane that any of our cycles doses is taken only in the pose in which it lands, even where a step makes it on the face. Some have a form that is lower by 0.2 to about 2 eV, so such a step can be far too slow. No step here joins C* to C2*, which can matter. The co-reactant by itself runs on all this cycle's steps, which depend on the precursor's ligands, so its own deposit, and whether growth counts as self-limited, can differ greatly between cycles on one face.", "rates": "Harmonic transition-state theory, on the adsorbates' own modes less a saddle's lowest, with those under 50 cm⁻¹ raised to that, and ideal gases with their full entropy. There's no tunnelling, and equivalent paths count once. Diffusion and a molecule's landing in its adsorbed state are assumed to have no barrier. An atom joins or leaves a solid, with no barrier, as a bare adatom. On a flat face a lone one usually lies well above the solid, so the last ligand may leave more easily at a real step or island. A metal atom can also do so with one of the face's O, as at a kink, and in a further run with one halogen. Either can give etching, which may or may not be real. Where DFT's layers of a compound film's own elements, or of Al or Zn, gather into islands, atoms also pass straight between those and the solids, which can speed etching as well as growth, though a step's values are a lone adatom's. Other atoms first have to leave theirs.", "simulation": "Our own mean-field rate equations, with 15 sites a nm² and nothing fitted to measurements, ran from the clean face for up to 100 cycles. Residues can go on building up for thousands, so even a growth that isn't marked as still changing may later fall, or stop. By-products never return, one with a metal, Si or B but no C or H leaves no faster than its vapour pressure in that functional allows (where it isn't also a reactant, and the calculated solids and 100 Pa of O2 can make it up; RPBE's is often many powers of ten above the others', and can give false etching), and the face keeps its structure. In a cycle, residues stay on top and block the face, and a solid that their chemical potentials favour is only noted. The precursor was also run by itself, on the steps that all its cycles on this face share, and once more with its metal's carbides, nitrides, oxides and phosphides free to grow and one atomic layer of the film within reach. Any carbon of its own can also become graphite, with no barrier, in a third such run, and in no other. In those three its own O, and its N except on a nitride, are crowded as its other fragments are. No other solid has a surface of its own, so the model can miss the growth of an oxide that ends a real window. The cycles ended sooner only where they repeated exactly, or were very slow to integrate. Any others are marked as still changing if their deposit varied by over 5% plus 0.005 atoms a nm² in the last 30, unless they swing. A swing's mean can depend on the time steps. The metal and each calculated compound of the film's two elements can grow, with no barrier to nucleation or to mixing, though a bare metal atom reaches a compound only through its pure solid, and one atomic layer of the earlier film can react in each cycle, or in the whole of a reactant's run by itself. Many windows rest on that depth. Bare foreign adatoms that are under 1e-20 a site name no solid, unless the face also holds islands of them, or bare carbon chains.", "crowding": "A fragment's binding weakens as in DFT's layers of it, or of one with the same two or more atoms other than H, and steeply beyond the densest, which a small cell can make too sharp for a large ligand. Any other, and NH3, is raised by the layer's spreading pressure times its van der Waals footprint, and if it's volatile by at most its binding. Any attraction in DFT's layers is left out, unless single atoms gather into islands. A gas with a calculated vapour pressure counts as volatile above 1e-4 Pa, a sharp switch that can itself start or stop the growth. Only this cycle's own layers lend their curves, so another cycle on this face may crowd the same fragment differently. A molecule that may lie on top of the layer takes almost no room, so one that evaporates slowly can pile up past a layer. A metal complex's saddle is raised as its reactants are, and any other by the mean of its two sides. There are no hydrogen bonds between unlike species, so NH3 and H2O are hindered too much. In 5678 of our rev-vdW-DF2 calculations of a fragment or a saddle in a layer of another, made after this rule was chosen, the mean rise was 0.52 eV, and 0.80 eV by this rule, whose mean error was 0.50 eV (77% of the rises' mean size). 40% of those layers were of O, CO, Cl or F, and 75% on pure metals. A full layer can jam, since a step's products need their whole size in it, which can give a false lack of growth. Growth can be very sensitive to those sizes: making one residue 7% smaller cut one cycle's a hundredfold, and giving fragments that differ only in H their own sizes, in place of one, moved some onsets by over 200 K, in several functionals alike. The model also assumes that H crowds only H, that bare metal atoms crowd only each other, that a co-reactant's own O, N, halogen, Si, B, Al or Zn species crowd only each other (but for O beside a halide or oxide precursor), and that all the rest crowd each other. In DFT's layers those groups do crowd each other. The assumption stands in for a real layer's defects and for reactions on top of it, so the groups' amounts can add up to more than a real face holds. One further run has a single group."}, "checks_against_measurements": ["This model missed our pass mark against published processes (70% of each outcome right, and temperatures within 50 K, better than guessing their median and 75% in order). So did an earlier version, whose cases guided its changes. It ran at its own doses, on flat faces, and is fitted to no case, but wasn't built blind to any. Growth counted, self-limited or not, at any temperature that the paper tried, unless one foreign solid stayed favoured. The figures are rev-vdW-DF2's. Its new cases are too few for a pass. Of 6 processes that grew the metal, it grew it in 3, but all of those are just old cases with one more dose. In 6 that grew an oxide or a nitride, it grew no metal, but nothing else either. For 7 precursors, its temperatures of decomposition were a mean 219 K from the published ones (42% of the absolute temperature; +162 K with its sign), or 120 K (23%; +40 K) if their carbon can become graphite, against 85 K for guessing their median. Many of the published ones are only upper bounds, and one is disputed. On the old cases, which are no test of the changes, it grew the metal in 19 of the 24 that did (RPBE in 4, and rev-vdW-DF2 in 2 if every adsorbate crowds every other), and wrongly in 3 of the 11 that didn't. It was off by 78 K (16%; +58 K) in 18 lowest reported temperatures of growth, against 47 K for guessing, and by 267 K (50%; +255 K) in 8 of decomposition, or 126 K (24%; +37 K) with graphite, against 86 K. Temperatures outside 50 to 650 °C count as those ends, and without graphite 9 of the 15 precursors didn't decompose below 650 °C. Most of the processes that grew the metal burn the ligands of Ru, Rh or Ir, and none confirms the model's growth from a chloride, or of a silicide or an aluminide.", "The model also missed our pass mark on published processes for Co, Cu, Ni, Pt, W and four nitrides, with no silicide or aluminide among them. They were listed beforehand, but the model was then changed after runs on closely related cycles, and a few weren't calculated. In rev-vdW-DF2 it grew the metal in 13 of 15 that did (7 if every adsorbate crowds every other, and 4 in RPBE), though two of those were only a Cu precursor's own decomposition. The count stayed at 13 until more of nitrogen's steps were added, which made it 14, but that came after these results had been seen, so the gain is no test. It grew the metal in just 2 of 12 more that had been set aside as poorer tests. It grew a conducting nitride in 2 of 10 that did, and only from 450 °C. Of 28 that gave an oxide, another nitride or nothing, it wrongly grew the conductor in 11 (4 with that crowding), and nothing in 14. With O₂ or O₃ as the only co-reactant, all 12 processes of Co, Cu, Ni and W really gave oxides, but it gave the metal in 7. It was off by a mean 122 K (23% of the absolute temperature; +89 K with its sign) in 11 lowest reported temperatures of growth, most of all on the nitrides, against 79 K for guessing their median. In 11 temperatures of decomposition, many only bounds and none on Cu or Ni, it was off by 264 K (51%; +264 K), or 135 K (26%; +84 K) with graphite, against 66 K. Those figures count as 650 °C the 2 that didn't grow below that, and the 7 that didn't decompose (1 with graphite).", "Against the tabulated enthalpies of 26 whole reactions of 12 precursors (halides, carbonyls and RuO₄), for each molecule of precursor, the mean absolute error was 1.57 eV (47% of the mean size) in rev-vdW-DF2, 1.59 (47%) in r²SCAN+rVV10, 1.94 (57%) in optB88-vdW and 1.76 (52%) in RPBE. Every one was too far uphill in every method, so the methods' spread doesn't show this error. VASP repeated three of them in all but RPBE, and was a further 0.05 to 0.36 eV uphill (2% to 13% of the error). In rev-vdW-DF2, 93 differences between them of over 0.3 eV (5.1 on average) were 15% off, and 95% had the right sign. So rev-vdW-DF2 missed our pass mark (0.5 eV and 15%). For 3 that burn two precursors' ligands, the mean absolute error was 5.53 eV (8.9% of the mean size) in rev-vdW-DF2, 4.46 (7.1%) in r²SCAN+rVV10, 5.67 (9.1%) in optB88-vdW and 4.88 (7.8%) in RPBE. So rev-vdW-DF2 missed our pass mark (the same).", "Against 15 barriers of small molecules on Ru, Rh, Ir and NiAl, derived from measurements (three are those of functionals that match molecular beams, one of them RPBE), the mean absolute error was 0.41 eV (46% of the mean size) in rev-vdW-DF2, 0.50 (55%) in r²SCAN+rVV10, 0.35 (39%) in optB88-vdW and 0.16 (18%) in RPBE. On average rev-vdW-DF2 put the 7 from the gas 0.56 eV (77%) too low, the 5 splittings on the surface 0.29 eV (31%) too low and the 3 recombinations 0.28 eV (22%) too high. In rev-vdW-DF2, 29 differences between them of over 0.2 eV (0.87 on average) were 58% off, and 86% had the right sign. So rev-vdW-DF2 missed our pass mark (0.2 eV and 25%, with differences under 50% off and 85% right in sign). RPBE met it. Trends between faces are barely tested. No measured case had a halogen, a precursor or a large ligand, or was on Mo or a silicide.", "Against 9 binding energies of H, O and small molecules on Ru, Rh and Ir, derived from measurements, the mean absolute error was 0.33 eV (29% of the mean size) in rev-vdW-DF2, 0.49 (43%) in r²SCAN+rVV10, 0.33 (29%) in optB88-vdW and 0.29 (25%) in RPBE. In rev-vdW-DF2, all of them were too strong. RPBE's error is mostly that of NH₃ and two alkanes, which it binds too weakly or not at all. In rev-vdW-DF2, 7 differences between them of over 0.2 eV (0.61 on average) were 25% off, and 100% had the right sign. So rev-vdW-DF2 missed our pass mark (0.2 eV and 25%, with differences under 50% off and 85% right in sign). Trends between faces are barely tested. No measured case had a halogen, a precursor or a large ligand, or was on Mo or a compound."], "this_network": {"fragments": 68, "steps": {"with a saddle": 102, "with no saddle on their lowest proposed path": 2, "with an estimated top": 2, "dropped, since a fragment of theirs falls apart by itself": 2}, "layers": 13}, "how_steps_are_given": "Each functional's list is the reaction energy and the barrier (electronic, in eV), and log10 of the rate constant per second at 200, 300 and 400 °C. All are for the bare face, and count from reactants that lie apart, so crowding changes them. A rate is the constant times each reactant's coverage, and a landing's is for one site at its dose's pressure. The bonds and the prefactor are rev-vdW-DF2's, and the prefactor goes with the electronic barrier at 300 °C. The lists of fastest steps rank only scissions, chosen transfers and desorption, and not additions or most other reverse steps, which may be faster.", "cycle": {"simulation": "rev-vdW-DF2's at 400 °C", "outcome": "self-limited growth, with solid ZrC favoured; a dose converts or removes nearly all of the main solid within reach, so the amounts may depend on that assumed depth", "its last cycle's balance for each Zr atom, to two figures, without traces but with side reactions, which an endless supply of gas can make huge": "870 [Al(CH3)2Cl]2(g) + 3.3e+06 Al(CH3)2Cl(g) + 1.1 ZrF4(g) → 0.071 ZrAl2(s) + 0.92 ZrAl3(s) + 0.11 ZrCl4(g) + 1.6e+06 Al(CH3)3(g) + 0.19 Al(CH3)2F(g) + 200 AlH(CH3)2(g) + 1.6e+06 Al(CH3)Cl2(g) + 2000 AlCl3(g) + 12 AlHCl2(g) + 0.15 AlF3(g) + 250 AlCl(g) + 3.7 AlF(g) + 3.4 C2H4(g) + 340 C2H2(g) + 580 H2(g) + 25 CH3(g) + 3.8 CH4(g) + 0.096 HCl(g)", "route": "One closed route along that cycle's net flows, for one unit of ZrAl3. Others run beside it, so its net reaction needn't be the balance. By rev-vdW-DF2's free energies, about 1e-3 Pa of each by-product would stop it, and the model lets none build up. On balance this route takes up no H2.", "net": {"reaction": "21/4 [Al(CH3)2Cl]2(g) + ZrF4(g) → ZrAl3(s) + 7/2 AlCl3(g) + 4 AlF(g) + 21 CH3(g)", "electronic energy, and free energy at 200, 300 and 400 °C with each gas at 1 bar, in eV": {"rev-vdW-DF2": [50.98, 33.41, 30.24, 27.12], "r²SCAN+rVV10": [49.8, 32.23, 29.06, 25.94], "optB88-vdW": [51.0, 33.42, 30.25, 27.14], "RPBE": [46.76, 29.18, 26.01, 22.89]}, "agreement": "The functionals agree on the sign at 300 °C, where they differ by up to 4.24 eV, or 15% of its mean size."}, "doses": [{"dose": "ZrF4", "sum": "6 ZrAl3(s) + ZrF4(g) → 7 ZrAl2(s) + 4 AlF(g)", "steps": [{"step": "ZrF4(g) → ZrF4*", "rev-vdW-DF2": [-2.19, 0.0, 3.8, 3.8, 3.7], "r²SCAN+rVV10": [-2.58, 0.0, 3.5, 3.7, 3.7], "optB88-vdW": [-2.27, 0.0, 3.8, 3.8, 3.7], "RPBE": [-1.07, 0.0, 3.8, 3.8, 3.7]}, {"step": "ZrF4* → ZrF3* + F*", "rev-vdW-DF2": [0.73, 1.06, 2.7, 4.7, 6.1], "r²SCAN+rVV10": [0.76, 1.22, 1.0, 3.3, 4.9], "optB88-vdW": [0.75, 1.09, 2.4, 4.4, 5.8], "RPBE": [0.52, 0.83, 5.1, 6.7, 7.8], "bonds_at_the_saddle": "Zr–F 3.35 Å", "log10_prefactor": 14.0}, {"step": "ZrF3* → ZrF2* + F*", "rev-vdW-DF2": [-0.03, 0.7, 5.7, 7.0, 8.0], "r²SCAN+rVV10": [0.0, 0.81, 4.6, 6.1, 7.2], "optB88-vdW": [0.0, 0.69, 5.8, 7.1, 8.0], "RPBE": [-0.06, 0.63, 6.5, 7.7, 8.5], "bonds_at_the_saddle": "Zr–F 3.90 Å", "log10_prefactor": 13.2}, {"step": "ZrF2* → ZrF* + F*", "rev-vdW-DF2": [0.15, 0.91, 3.3, 5.0, 6.2], "r²SCAN+rVV10": [0.18, 1.05, 1.9, 3.8, 5.2], "optB88-vdW": [0.15, 0.88, 3.7, 5.3, 6.4], "RPBE": [0.12, 0.82, 4.3, 5.8, 6.9], "bonds_at_the_saddle": "Zr–F 3.91 Å", "log10_prefactor": 13.0}, {"step": "ZrF* → Zr* + F*", "rev-vdW-DF2": [0.7, 1.42, -2.9, -0.3, 1.6], "r²SCAN+rVV10": [0.66, 1.47, -3.5, -0.7, 1.2], "optB88-vdW": [0.7, 1.38, -2.5, 0.0, 1.8], "RPBE": [0.84, 1.51, -3.9, -1.1, 0.9], "bonds_at_the_saddle": "Zr–F 4.03 Å", "log10_prefactor": 12.2}, {"step": "Zr* → Zr(s)", "reaction_energy_eV": {"rev-vdW-DF2": -0.55, "r²SCAN+rVV10": -0.43, "optB88-vdW": -0.56, "RPBE": -0.34}}, {"step": "ZrAl3(s) → ZrAl2(s) + Al*", "times": "6", "reaction_energy_eV": {"rev-vdW-DF2": 0.38, "r²SCAN+rVV10": 0.33, "optB88-vdW": 0.37, "RPBE": 0.32}}, {"step": "1/2 Zr(s) + Al* → 1/2 ZrAl2(s)", "times": "2", "reaction_energy_eV": {"rev-vdW-DF2": -0.83, "r²SCAN+rVV10": -0.98, "optB88-vdW": -0.8, "RPBE": -0.8}}, {"step": "Al* + F* → AlF*", "times": "4", "rev-vdW-DF2": [0.29, 0.55, 7.1, 8.1, 8.8], "r²SCAN+rVV10": [0.26, 0.7, 5.6, 6.8, 7.8], "optB88-vdW": [0.28, 0.52, 7.5, 8.4, 9.1], "RPBE": [0.17, 0.51, 7.6, 8.5, 9.2], "bonds_at_the_saddle": "Al–F 2.50 Å", "log10_prefactor": 13.0}, {"step": "AlF* → AlF(g)", "times": "4", "rev-vdW-DF2": [1.65, 1.65, -1.4, 1.5, 3.5], "r²SCAN+rVV10": [2.15, 2.15, -6.7, -2.9, -0.2], "optB88-vdW": [1.55, 1.55, -0.3, 2.4, 4.3], "RPBE": [1.51, 1.51, 0.1, 2.8, 4.6], "log10_prefactor": 16.0}]}, {"dose": "Al(CH3)2Cl", "sum": "7 ZrAl2(s) + 21/4 [Al(CH3)2Cl]2(g) → 7 ZrAl3(s) + 7/2 AlCl3(g) + 21 CH3(g)", "steps": [{"step": "[Al(CH3)2Cl]2(g) → 2 Al(CH3)2Cl*", "times": "21/4", "rev-vdW-DF2": [-1.64, 0.0, 4.4, 2.6, 1.0], "r²SCAN+rVV10": [-1.8, 0.0, 4.7, 3.8, 2.2], "optB88-vdW": [-1.51, 0.0, 4.5, 3.0, 1.4], "RPBE": [-0.26, 0.0, -1.4, -3.3, -4.6]}, {"step": "Al(CH3)2Cl* → Al(CH3)Cl* + CH3*", "times": "21/2", "note": "Its lowest proposed path had no saddle. Any further barrier is the height of a pose on that path over the lowest one.", "rev-vdW-DF2": [-0.04, 0.0, 13.0, 13.1, 13.1], "r²SCAN+rVV10": [0.04, 0.04, 13.0, 13.1, 13.0], "optB88-vdW": [-0.05, 0.0, 13.0, 13.1, 13.1], "RPBE": [-0.2, 0.0, 13.0, 13.1, 13.1], "log10_prefactor": 13.1}, {"step": "Al(CH3)Cl* → AlCl* + CH3*", "times": "7", "rev-vdW-DF2": [0.43, 0.43, 8.0, 8.7, 9.2], "r²SCAN+rVV10": [0.41, 0.41, 8.1, 8.8, 9.3], "optB88-vdW": [0.43, 0.43, 7.9, 8.6, 9.1], "RPBE": [0.32, 0.41, 7.9, 8.7, 9.2], "bonds_at_the_saddle": "Al–C 2.50 Å", "log10_prefactor": 12.5}, {"step": "AlCl* → Al* + Cl*", "times": "7", "rev-vdW-DF2": [-0.34, 0.27, 9.5, 10.0, 10.3], "r²SCAN+rVV10": [-0.29, 0.42, 7.9, 8.7, 9.2], "optB88-vdW": [-0.33, 0.27, 9.5, 10.0, 10.3], "RPBE": [-0.24, 0.37, 8.5, 9.1, 9.6], "bonds_at_the_saddle": "Al–Cl 2.81 Å", "log10_prefactor": 12.4}, {"step": "Al(CH3)Cl* + Cl* → Al(CH3)Cl2*", "times": "7/2", "rev-vdW-DF2": [0.0, 0.13, 11.2, 11.4, 11.6], "r²SCAN+rVV10": [-0.01, 0.15, 10.9, 11.2, 11.4], "optB88-vdW": [-0.04, 0.1, 11.5, 11.7, 11.8], "RPBE": [0.07, 0.18, 10.6, 10.9, 11.2], "bonds_at_the_saddle": "Al–Cl 3.16 Å", "log10_prefactor": 12.5}, {"step": "Al(CH3)Cl2* → AlCl2* + CH3*", "times": "7/2", "rev-vdW-DF2": [0.34, 0.34, 8.9, 9.5, 9.9], "r²SCAN+rVV10": [0.4, 0.4, 9.1, 9.6, 10.0], "optB88-vdW": [0.34, 0.34, 8.7, 9.3, 9.7], "RPBE": [0.23, 0.34, 8.6, 9.3, 9.7], "bonds_at_the_saddle": "Al–C 2.47 Å", "log10_prefactor": 12.4}, {"step": "AlCl2* + Cl* → AlCl3*", "times": "7/2", "rev-vdW-DF2": [0.02, 0.16, 10.7, 11.0, 11.2], "r²SCAN+rVV10": [-0.03, 0.16, 10.6, 10.9, 11.1], "optB88-vdW": [-0.02, 0.15, 10.8, 11.1, 11.3], "RPBE": [0.08, 0.23, 9.9, 10.3, 10.6], "bonds_at_the_saddle": "Al–Cl 2.97 Å", "log10_prefactor": 12.4}, {"step": "AlCl3* → AlCl3(g)", "times": "7/2", "rev-vdW-DF2": [2.21, 2.21, -6.4, -2.5, 0.3], "r²SCAN+rVV10": [2.31, 2.31, -7.4, -3.3, -0.4], "optB88-vdW": [2.2, 2.2, -6.2, -2.3, 0.4], "RPBE": [1.38, 1.38, 2.5, 4.9, 6.5], "log10_prefactor": 17.0}, {"step": "ZrAl2(s) + Al* → ZrAl3(s)", "times": "7", "reaction_energy_eV": {"rev-vdW-DF2": -0.38, "r²SCAN+rVV10": -0.33, "optB88-vdW": -0.37, "RPBE": -0.32}}, {"step": "CH3* → CH3(g)", "times": "21", "rev-vdW-DF2": [2.19, 2.19, -6.6, -2.8, -0.2], "r²SCAN+rVV10": [2.03, 2.03, -5.0, -1.5, 1.0], "optB88-vdW": [2.19, 2.19, -6.7, -2.8, -0.2], "RPBE": [1.84, 1.84, -3.0, 0.2, 2.4], "log10_prefactor": 16.4}]}]}, "competing_reactions": {"fastest_steps_of_each_reactant_and_ligand": {"ZrF4*": [{"step": "ZrF4* + Al(CH3)2* → Al(CH3)2F* + ZrF3*", "rev-vdW-DF2": [0.46, 0.66, 5.9, 7.2, 8.0], "r²SCAN+rVV10": [0.43, 0.74, 5.1, 6.5, 7.5], "optB88-vdW": [0.44, 0.62, 6.4, 7.5, 8.3], "RPBE": [0.29, 0.6, 6.6, 7.7, 8.5], "bonds_at_the_saddle": "Zr–F 3.20 Å, Al–F 1.93 Å", "log10_prefactor": 13.0}, {"step": "ZrF4* → ZrF3* + F*", "values": "as above"}, {"step": "ZrF4* + Al* → ZrF3* + AlF*", "note": "Its top is the highest of several saddles.", "rev-vdW-DF2": [1.01, 1.27, -0.6, 1.7, 3.4], "r²SCAN+rVV10": [1.02, 1.37, -1.7, 0.9, 2.7], "optB88-vdW": [1.03, 1.26, -0.5, 1.8, 3.5], "RPBE": [0.69, 1.25, -0.4, 1.9, 3.6], "bonds_at_the_saddle": "Zr–F 3.41 Å, F–Al 1.69 Å", "log10_prefactor": 12.9}, {"step": "ZrF4* → ZrF4(g)", "rev-vdW-DF2": [2.19, 2.19, -4.8, -0.9, 1.8], "r²SCAN+rVV10": [2.58, 2.58, -9.0, -4.4, -1.2], "optB88-vdW": [2.27, 2.27, -5.7, -1.7, 1.1], "RPBE": [1.07, 1.07, 7.1, 8.9, 10.2], "log10_prefactor": 18.3}], "Al(CH3)2Cl*": [{"step": "Al(CH3)2Cl* → Al(CH3)Cl* + CH3*", "values": "as above"}, {"step": "Al(CH3)2Cl* → Al(CH3)2* + Cl*", "rev-vdW-DF2": [0.02, 0.11, 11.6, 11.8, 11.9], "r²SCAN+rVV10": [0.04, 0.15, 11.2, 11.5, 11.6], "optB88-vdW": [0.05, 0.12, 11.5, 11.7, 11.9], "RPBE": [-0.06, 0.08, 11.8, 12.0, 12.1], "bonds_at_the_saddle": "Al–Cl 3.08 Å", "log10_prefactor": 12.7}, {"step": "Al(CH3)2Cl* → Al(CH3)2Cl(g)", "rev-vdW-DF2": [1.46, 1.46, 3.0, 5.5, 7.3], "r²SCAN+rVV10": [1.62, 1.62, 1.3, 4.1, 6.1], "optB88-vdW": [1.42, 1.42, 3.4, 5.8, 7.6], "RPBE": [0.6, 0.6, 12.1, 13.1, 13.1], "log10_prefactor": 18.3}], "H2*": [{"step": "H2* → H2(g)", "rev-vdW-DF2": [0.06, 0.06, 11.4, 11.4, 11.3], "r²SCAN+rVV10": [0.05, 0.05, 11.5, 11.4, 11.4], "optB88-vdW": [0.07, 0.07, 11.3, 11.3, 11.2], "RPBE": [-0.01, 0.0, 12.1, 11.9, 11.8], "log10_prefactor": 11.9}, {"step": "H2* → 2 H*", "note": "Its top is the highest of several saddles.", "rev-vdW-DF2": [-0.5, 0.49, 5.4, 6.1, 6.6], "r²SCAN+rVV10": [-0.6, 0.51, 5.2, 6.0, 6.5], "optB88-vdW": [-0.48, 0.59, 4.4, 5.3, 5.9], "RPBE": [-0.38, 0.65, 3.7, 4.7, 5.4], "bonds_at_the_saddle": "H–H 1.08 Å", "log10_prefactor": 10.4}, {"step": "H2* + F* → HF* + H*", "note": "Its lowest proposed path had no saddle. Any further barrier is the height of a pose on that path over the lowest one.", "rev-vdW-DF2": [1.38, 1.52, -5.4, -2.5, -0.5], "r²SCAN+rVV10": [1.42, 1.57, -6.0, -3.0, -0.8], "optB88-vdW": [1.49, 1.63, -6.6, -3.5, -1.3], "RPBE": [1.34, 1.53, -5.5, -2.6, -0.5], "log10_prefactor": 10.9}], "CH3*": [{"step": "CH3* → CH2* + H*", "rev-vdW-DF2": [-0.19, 1.27, -0.1, 2.0, 3.5], "r²SCAN+rVV10": [-0.21, 1.28, -0.2, 1.9, 3.4], "optB88-vdW": [-0.19, 1.35, -0.9, 1.3, 2.9], "RPBE": [-0.04, 1.44, -1.8, 0.6, 2.3], "bonds_at_the_saddle": "C–H 1.62 Å", "log10_prefactor": 13.2}, {"step": "CH3* → CH3(g)", "values": "as above"}]}, "the_precursor_alone": {"about": "One dose and purge of the precursor on the clean face at 400 °C, in rev-vdW-DF2's simulation.", "gases_given_off_less_taken_up_per_nm2": {"AlF(g)": 2.2, "ZrF4(g)": -0.69, "AlF3(g)": 0.093}, "left_on_each_nm2": {"F*": 0.26}, "one_of_its_routes": "6 ZrAl3(s) + ZrF4(g) → 7 ZrAl2(s) + 4 AlF(g)", "steps": [{"step": "ZrF4(g) → ZrF4*", "values": "as above"}, {"step": "ZrF4* → ZrF3* + F*", "values": "as above"}, {"step": "ZrF3* → ZrF2* + F*", "values": "as above"}, {"step": "ZrF2* → ZrF* + F*", "values": "as above"}, {"step": "ZrF* → Zr* + F*", "values": "as above"}, {"step": "Zr* → Zr(s)", "values": "as above"}, {"step": "ZrAl3(s) → ZrAl2(s) + Al*", "times": "6", "values": "as above"}, {"step": "1/2 Zr(s) + Al* → 1/2 ZrAl2(s)", "times": "2", "values": "as above"}, {"step": "Al* + F* → AlF*", "times": "4", "values": "as above"}, {"step": "AlF* → AlF(g)", "times": "4", "values": "as above"}]}, "by_thermodynamics": {"about": "Each reactant's most favourable overall reaction by itself or with the film, whatever its rate, among the calculated solids and this network's gases, by rev-vdW-DF2's free energy at 300 °C.", "ZrF4": {"reaction": "10/3 ZrAl3(s) + ZrF4(g) → 13/3 ZrAl2(s) + 4/3 AlF3(s)", "electronic energy, and free energy at 200, 300 and 400 °C with each gas at 1 bar, in eV": {"rev-vdW-DF2": [-2.76, -1.52, -1.28, -1.04], "r²SCAN+rVV10": [-3.92, -2.67, -2.43, -2.2], "optB88-vdW": [-3.13, -1.89, -1.65, -1.41], "RPBE": [-1.26, -0.02, 0.22, 0.46]}, "agreement": "The functionals disagree on the sign at 300 °C, where they differ by up to 2.65 eV, or 190% of its mean size."}, "Al(CH3)2Cl": {"reaction": "6/13 ZrAl3(s) + Al(CH3)2Cl(g) → 0.5128 Al4C3(s) + 1/3 AlCl3(s) + 6/13 ZrC(s) + 3 H2(g)", "electronic energy, and free energy at 200, 300 and 400 °C with each gas at 1 bar, in eV": {"rev-vdW-DF2": [-0.19, -1.27, -1.38, -1.51], "r²SCAN+rVV10": [-0.2, -1.28, -1.39, -1.52], "optB88-vdW": [-0.44, -1.51, -1.63, -1.75], "RPBE": [1.14, 0.07, -0.05, -0.17]}, "agreement": "The functionals agree on the sign at 300 °C, where they differ by up to 1.58 eV, or 142% of its mean size."}, "H2": "none"}, "decomposition_in_the_gas": {"method": "Single points in Gaussian bases in our DFT code, on PBE0-D3(BJ) structures, for the single steps that a search with the learned potential OrbMol-v2 found likeliest. Saddles have transition-state theory's rates, and bonds that break without one a ceiling, from rejoining at every collision. The rates are for 10 Pa of the vapour in 100 Pa of N2, and are forward ones alone, so less is lost where the products rejoin. Surfaces, chains and routes of several steps aren't counted, and can be far faster. Against 5 measured rates of silanes' and aluminium alkyls' eliminations at high pressure, the rates were off by a mean factor of 18.1 in ωB97M-V, 19.8 in PBE0-D3(BJ) and 86.0 in r²SCAN-D4. As free-energy barriers, in ωB97M-V, 8 differences between them of over 0.2 eV (0.68 on average) were 29% off, and 100% had the right sign. So ωB97M-V missed our pass mark (tenfold, with differences under 50% off and 85% right in sign). No transition metal's rate was checked, nor the slowing at low pressure. These rates aren't in the simulation.", "ZrF4": {"fastest_at_400_°C": "ZrF4 → ZrF3 + F", "log10 of a ceiling on the calculated channels' forward rate per second at 200, 300 and 400 °C": {"ωB97M-V": [-54.4, -41.9, -33.3], "PBE0-D3(BJ)": [-52.9, -40.7, -32.3], "r²SCAN-D4": [-54.2, -41.8, -33.2], "ωB97M(2)": [-54.0, -41.6, -33.0], "CCSD(T)": [-54.4, -41.8, -33.2]}, "notes_on_the_results": {"doubts": ["The splitting of Zr2F8 isn't counted as decomposition. In ωB97M-V, 6.75% of the formula units in 10 Pa are single ZrF4 at 100 °C, and 100% at 400 °C. The total lacks their reactions with each other, and the oligomers' own channels."]}}, "Al(CH3)2Cl": {"fastest_at_400_°C": "Al(CH3)2Cl → Al(CH3)Cl + CH3", "doubts": ["Some of these results are doubtful; see the notes after them."], "log10 of a ceiling on the calculated channels' forward rate per second at 200, 300 and 400 °C": {"ωB97M-V": [-21.8, -14.8, -9.9], "PBE0-D3(BJ)": [-19.4, -12.7, -8.2], "r²SCAN-D4": [-18.0, -11.5, -7.2], "ωB97M(2)": [-21.3, -14.4, -9.6], "CCSD(T)": [-20.6, -13.8, -9.1]}, "notes_on_the_results": {"doubts": ["The splitting of Al2(CH3)4Cl2 isn't counted as decomposition. In ωB97M-V, 0.942% of the formula units in 10 Pa are single Al(CH3)2Cl at 100 °C, and 100% at 400 °C. The total lacks their reactions with each other, and the oligomers' own channels."]}}, "H2": {"fastest_at_400_°C": "H2 → 2 H", "log10 of a ceiling on the calculated channels' forward rate per second at 200, 300 and 400 °C": {"ωB97M-V": [-39.8, -31.6, -25.8], "PBE0-D3(BJ)": [-38.0, -30.1, -24.5], "r²SCAN-D4": [-39.4, -31.3, -25.6], "ωB97M(2)": [-39.8, -31.6, -25.8], "CCSD(T)": [-40.2, -31.9, -26.1]}}}}, "simulated_growth": {"about": "Simulated every 25 °C. Growth is the metal's atoms a nm² in the last cycle, and counts from 0.15. It's unlimited, as in chemical vapour deposition, if it's over 30 or if a dose of the precursor by itself still deposits over a quarter as much after 200 to 1,900 s of it, on the shared steps, which lack any traps or routes that this cycle's add. That deposit may then still be changing, by tenfold or more. What one reactant deposits otherwise is named at about that share, and etching is a net loss of the metal. Such rates assume an endless supply of gas. Self-limited growth needn't be saturated, since the cycle may clear the residues that stop a reactant by itself. A window is where growth is self-limited, the metal's share of the deposit is within 9 at.% of the film's, the precursor doesn't go on depositing with its residues, and no foreign solid is named. One is named only if it's favoured at the end of every dose (in unlimited growth, of the precursor's), among the elements and the incomplete set of compounds, nearly all binary, that were calculated. The face also has to hold over one atom a nm² of each of its foreign elements, even if only in whole ligands, so a solid may be favoured within a window too. Of several, the one that gains most for each of its atoms is named, though another may be more stable. All four functionals put every checked deposition from a halide, a carbonyl or RuO4 too far uphill, by about half of its enthalpy's mean size, so a lack of growth, or etching, may be false even where they agree.", "doubt": "No calculated solid limits how fast AlHCl2 can leave, so that volatility is assumed. AlF or AlF3 or ZrF3 leaves as fast as its vapour pressure in the model allows at 400 °C in rev-vdW-DF2; 425 to 600 °C in r²SCAN+rVV10; 450 to 475 °C in optB88-vdW. That rate is an upper bound, and the pressure can be several powers of ten off, so any etching, onset or end of growth there is unsure. In rev-vdW-DF2 ZrF4's dose is over 10,000 times its vapour pressure at 50 to 225 °C, so it would probably just condense there. The model doesn't let it, so any growth there may be false. Up to 400 °C the film is etched as ZrCl4 in only some functionals (275 to 400 °C in optB88-vdW; 275 to 325 °C in RPBE), so that may be their error. Whether the film grows up to 400 °C in rev-vdW-DF2 is reversed if a metal atom can join or leave the film with one halogen, as at a kink. In rev-vdW-DF2 at 400 °C a dose converts or removes nearly all of the main solid in the one layer within reach, so with a deeper reach it might go on.", "rev-vdW-DF2": {"outcomes": {"50 °C": "no growth of ZrAl3", "75 to 100 °C": "no growth of ZrAl3, with solid ZrC favoured", "125 °C": "no growth of ZrAl3", "150 to 225 °C": "no growth of ZrAl3, with solid ZrC favoured", "250 to 300 °C": "no growth of ZrAl3, with solid C favoured", "325 to 350 °C": "no growth of ZrAl3, with solid ZrC favoured", "375 °C": "self-limited growth, with solid ZrC favoured", "400 to 425 °C": "self-limited growth, with solid ZrC favoured; a dose converts or removes nearly all of the main solid within reach, so the amounts may depend on that assumed depth", "450 to 475 °C": "self-limited growth; a dose converts or removes nearly all of the main solid within reach, so the amounts may depend on that assumed depth", "500 °C": "no growth of ZrAl3; a dose converts or removes nearly all of the main solid within reach, so the amounts may depend on that assumed depth", "525 to 650 °C": "etching; a dose converts or removes nearly all of the main solid within reach, so the amounts may depend on that assumed depth"}, "°C": [100, 150, 200, 250, 300, 350, 400], "Zr in a cycle": [0, 0, 0, 0.04, 0.031, 0.1, 0.57], "Al in a cycle": [0, 0, 0, 0.12, 0.093, 0.31, 1.7], "Zr from the precursor alone": [0, 0, 0, 0, 0, 0, 0], "still_changing_in_the_last_cycle": "200 °C", "where_the_film_loses_almost_only_Al,_which_can't_last": "125 °C", "at_350_°C_where_the_cycles_give_no_growth": {"left_on_each_nm2": {"C2*": 2.5, "C*": 2.0, "Cl*": 1.2, "C2H2*": 0.53}, "most_limiting_step": "CH3* → CH2* + H*, in the dose and purge of Al(CH3)2Cl. Its barrier on the bare face is 1.27 eV. Made ten times faster both ways, it raises the growth a few cycles later from 0.1 to 0.32, the most of 26 tried that pile up no residue. Over the last 20 of 200 more cycles the mean growth is 0.32 with that haste, and 0.1 without."}}, "r²SCAN+rVV10": {"outcomes": {"50 to 100 °C": "no growth of ZrAl3, with solid AlF3 favoured", "125 °C": "no growth of ZrAl3, with solid Al4C3 favoured", "150 °C": "no growth of ZrAl3, with solid C favoured", "175 to 225 °C": "no growth of ZrAl3, with solid ZrC favoured", "250 to 275 °C": "no growth of ZrAl3, with solid C favoured", "300 °C": "no growth of ZrAl3, with solid C favoured; the co-reactant by itself, from the clean face, goes on depositing its own metal", "325 to 350 °C": "growth, with solid C favoured; the co-reactant by itself, from the clean face, goes on depositing its own metal", "375 to 400 °C": "growth, off the film's composition, with solid C favoured; the co-reactant by itself, from the clean face, goes on depositing its own metal", "425 °C": "the cycles deposit an excess of the co-reactant's metal, off the film's composition, with solid C favoured; the co-reactant by itself, from the clean face, goes on depositing its own metal", "450 to 500 °C": "the cycles deposit an excess of the co-reactant's metal, off the film's composition, with solid C favoured; a dose converts or removes nearly all of the main solid within reach, so the amounts may depend on that assumed depth; the co-reactant by itself, from the clean face, goes on depositing its own metal", "525 to 650 °C": "the cycles deposit an excess of the co-reactant's metal, off the film's composition; a dose converts or removes nearly all of the main solid within reach, so the amounts may depend on that assumed depth; the co-reactant by itself, from the clean face, goes on depositing its own metal"}, "°C": [100, 150, 200, 250, 300, 350, 400], "Zr in a cycle": [0, 0, 0.015, 0.013, 0.084, 1.0, 2.0], "Al in a cycle": [0, 0, 0.033, 0.041, 0.26, 3.6, 33], "Zr from the precursor alone": [0, 0, 0, 0, 0, 0, 0], "atoms from Al(CH3)2Cl alone, in one dose after a long exposure of the clean face": [0, 0, 0, 0.0058, 0.37, 4.0, 35], "still_changing_in_the_last_cycle": "200 °C", "at_300_°C_where_the_cycles_give_no_growth": {"left_on_each_nm2": {"C2H2*": 6.2, "Al*": 4.3, "Cl*": 1.8, "AlCl3*": 0.17}, "most_limiting_step": "C2H2* → C2H2(g), in the dose and purge of ZrF4. Its barrier on the bare face is 2.78 eV. Made ten times faster both ways, it raises the growth a few cycles later from 0.084 to 0.45, the most of 25 tried that pile up no residue. Over the last 20 of 200 more cycles the mean growth is 0.45 with that haste, and 0.084 without."}}, "optB88-vdW": {"outcomes": {"50 °C": "no growth of ZrAl3, with solid ZrH2 favoured", "75 to 100 °C": "no growth of ZrAl3, with solid ZrC favoured", "125 to 150 °C": "no growth of ZrAl3, with solid ZrCl2 favoured", "175 to 250 °C": "no growth of ZrAl3, with solid ZrC favoured", "275 to 350 °C": "etching, with solid ZrC favoured", "375 °C": "etching, with solid ZrC favoured; a dose converts or removes nearly all of the main solid within reach, so the amounts may depend on that assumed depth", "400 to 550 °C": "etching, with solid C favoured; a dose converts or removes nearly all of the main solid within reach, so the amounts may depend on that assumed depth", "575 to 650 °C": "etching; a dose converts or removes nearly all of the main solid within reach, so the amounts may depend on that assumed depth"}, "°C": [100, 150, 200, 250, 300, 350, 400], "Zr in a cycle": [0, 0, -0.016, -0.091, -0.36, -1.9, -3.8], "Al in a cycle": [-0.049, 0, -0.049, -0.27, -1.1, -5.7, -11], "Zr from the precursor alone": [0, 0, 0, 0, 0, 0, 0], "still_changing_in_the_last_cycle": "125 °C", "where_the_film_loses_almost_only_Al,_which_can't_last": "100 °C", "at_250_°C_where_the_cycles_give_no_growth": {"left_on_each_nm2": {"CH2*": 5.1, "Cl*": 2.5, "C2H2*": 1.6, "C*": 1.3}}}, "RPBE": {"outcomes": {"50 to 150 °C": "no growth of ZrAl3", "175 to 225 °C": "no growth of ZrAl3, with solid ZrC favoured", "250 °C": "no growth of ZrAl3", "275 to 325 °C": "etching", "350 °C": "no growth of ZrAl3; the co-reactant by itself, from the clean face, goes on depositing its own metal", "375 °C": "growth; the co-reactant by itself, from the clean face, goes on depositing its own metal", "400 to 425 °C": "growth; a dose converts or removes nearly all of the main solid within reach, so the amounts may depend on that assumed depth; the co-reactant by itself, from the clean face, goes on depositing its own metal", "450 to 550 °C": "self-limited growth; a dose converts or removes nearly all of the main solid within reach, so the amounts may depend on that assumed depth", "575 °C": "no growth of ZrAl3; a dose converts or removes nearly all of the main solid within reach, so the amounts may depend on that assumed depth", "600 to 650 °C": "etching; a dose converts or removes nearly all of the main solid within reach, so the amounts may depend on that assumed depth"}, "°C": [100, 150, 200, 250, 300, 350, 400], "Zr in a cycle": [0, 0, -0.056, -0.14, -0.35, 0.13, 0.9], "Al in a cycle": [0, -0.025, -0.17, -0.41, -1.1, 0.36, 2.7], "Zr from the precursor alone": [0, 0, 0, 0, 0, 0, -0.0086], "atoms from Al(CH3)2Cl alone, in one dose after a long exposure of the clean face": [0, 0, -0.03, 0, 0, 35, 220], "still_changing_in_the_last_cycle": "175 °C", "where_the_film_loses_almost_only_Al,_which_can't_last": "50 and 125 to 150 °C", "at_350_°C_where_the_cycles_give_no_growth": {"left_on_each_nm2": {"Al*": 0.17}, "most_limiting_step": "CH3* → CH3(g), in the dose and purge of Al(CH3)2Cl. Its barrier on the bare face is 1.84 eV. Made ten times faster both ways, it raises the growth a few cycles later from 0.13 to 2.9, the most of 29 tried that pile up no residue. Over the last 20 of 200 more cycles the mean growth is 2.9 with that haste, and 0.13 without."}}, "rev-vdW-DF2, if every adsorbate crowds every other": {"50 to 150 °C": "no growth of ZrAl3", "175 °C": "no growth of ZrAl3, with solid ZrH2 favoured", "200 to 275 °C": "no growth of ZrAl3, with solid ZrC favoured", "300 to 325 °C": "etching, with solid ZrC favoured", "350 to 425 °C": "etching, with solid ZrC favoured; a dose converts or removes nearly all of the main solid within reach, so the amounts may depend on that assumed depth", "450 to 650 °C": "etching; a dose converts or removes nearly all of the main solid within reach, so the amounts may depend on that assumed depth"}, "rev-vdW-DF2, if a metal atom can join or leave the film with one halogen, as at a kink": {"50 °C": "no growth of ZrAl3, with solid ZrH2 favoured", "75 °C": "no growth of ZrAl3", "125 °C": "no growth of ZrAl3, with solid ZrC favoured", "150 to 250 °C": "no growth of ZrAl3, with solid C favoured", "275 °C": "no growth of ZrAl3, with solid C favoured; a dose converts or removes nearly all of the main solid within reach, so the amounts may depend on that assumed depth", "300 to 350 °C": "etching, with solid C favoured; a dose converts or removes nearly all of the main solid within reach, so the amounts may depend on that assumed depth", "375 °C": "etching, with solid ZrC favoured; a dose converts or removes nearly all of the main solid within reach, so the amounts may depend on that assumed depth", "400 to 425 °C": "etching, with solid C favoured; a dose converts or removes nearly all of the main solid within reach, so the amounts may depend on that assumed depth", "450 to 650 °C": "etching; a dose converts or removes nearly all of the main solid within reach, so the amounts may depend on that assumed depth"}}, "one_simulated_cycle": {"about": "Cycle 4 of rev-vdW-DF2's simulation at 400 °C, on each nm². Only the largest amounts are given.", "doses": [{"dose": "ZrF4", "gases_given_off_less_taken_up": {"AlF(g)": 2.1, "ZrF4(g)": -0.64, "AlF3(g)": 0.085, "H2(g)": 0.051, "AlCl(g)": 0.013, "AlClF2(g)": 0.013}, "left_after_its_purge": {"C*": 1.9, "C2*": 1.1, "Cl*": 0.73, "F*": 0.13}, "change_in_solids": {"ZrAl2(s)": 3.7, "ZrAl3(s)": -3.3, "Zr2Al3(s)": 0.11}}, {"dose": "Al(CH3)2Cl", "gases_given_off_less_taken_up": {"Al(CH3)2Cl(g)": -1900000, "Al(CH3)3(g)": 950000, "Al(CH3)Cl2(g)": 940000, "AlCl3(g)": 1200, "[Al(CH3)2Cl]2(g)": -500, "H2(g)": 340, "C2H2(g)": 200}, "left_after_its_purge": {"C2*": 3.9, "C*": 2.7, "Cl*": 1.1, "Al*": 0.21}, "change_in_solids": {"ZrAl3(s)": 4.0, "ZrAl2(s)": -3.8, "Zr2Al3(s)": -0.12}}, {"dose": "H2", "gases_given_off_less_taken_up": {"H2(g)": -4.7, "C2H2(g)": 1.8, "C2H4(g)": 1.4, "AlCl(g)": 0.27, "CH4(g)": 0.034, "HCl(g)": 0.0084, "Al(CH3)Cl2(g)": 0.0064}, "left_after_its_purge": {"C*": 1.8, "C2*": 1.1, "Cl*": 0.76, "Al*": 0.12, "CH*": 0.11}, "change_in_solids": {"ZrAl3(s)": -0.18, "ZrAl2(s)": 0.15}}]}, "simulated_window_up_to_400_°C": {"rev-vdW-DF2": "none", "r²SCAN+rVV10": "none", "optB88-vdW": "none", "RPBE": "none", "agreement": "No functional has one.", "rev-vdW-DF2, if every adsorbate crowds every other": "none", "rev-vdW-DF2, if a metal atom can join or leave the film with one halogen, as at a kink": "100 °C", "self-limited growth, without the window's other conditions": {"rev-vdW-DF2": "375 to 400 °C", "r²SCAN+rVV10": "none", "optB88-vdW": "none", "RPBE": "none"}}}